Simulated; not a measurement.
{"formula": "Sr2LaGaO5", "space_group": "Fmmm", "property": "point defect", "of": {"defect": "N on O's site", "site": ["O", "16m", 0, 0.1474, 0.1463]}, "method": {"name": "DD-RSH-CAM supercell at one k-point, with the atoms held where r²SCAN left them after a search in PBEsol, and corrected for its size", "program": "VASP 6.6.1, with our DFT code for the band gap and the permittivities, and pydefect 0.10.1 for the correction", "known_error": "Four deep acceptors' levels were 0.4 to 1.2 eV deeper than measured."}, "notes": ["The remaining notes are on the crystal's structure and ground state.", "The gap in r²SCAN is typically 20 to 30% too narrow, by our tests."], "caution": "Some of these results are doubtful; see the notes after them.", "structure": {"cell": {"a": 9.583, "b": 9.702, "c": 11.353}, "sites": [["Sr", "8f", 0.25, 0.25, 0.25], ["Sr", "8g", 0.1734, 0, 0], ["La", "8h", 0, 0.3208, 0], ["Ga", "8i", 0, 0, 0.2486], ["O", "8e", 0.25, 0.25, 0], ["O", "16m", 0, 0.1474, 0.1463], ["O", "16n", 0.1429, 0, 0.356]], "relaxed_in": "r²SCAN", "starting_structure": "a calculated one from the Materials Project"}, "values": {"host_band_gap_eV": 6.3, "stable_charges": null, "transition_levels": [{"charges": "+3/+2", "above_valence_band_eV": 1.61, "below_conduction_band_eV": 4.69}, {"charges": "+2/-1", "above_valence_band_eV": null, "below_conduction_band_eV": null}]}, "ground_state": {"method": "r²SCAN", "program": "our DFT code", "energy_above_hull_meV_per_atom": 4, "magnetic_order": "none"}, "notes_on_the_results": {"notes": ["Charges from +3 to −1 were calculated, in a supercell of 72 atoms whose images lie 9.7 Å apart. There, at one mean-value k-point, away from Γ, VASP relaxed 21 defect structures with PBEsol, and then, with r²SCAN, the best at each charge that the defect held. A relaxation stops, often at its first step in the second functional, once it is predicted to gain under 4 meV more in the first or 8 meV in the second, and that gain is counted. One that runs out of steps may have up to 50 meV left. The size correction (after Kumagai and Oba) uses a static permittivity of 36 to 53 by axis. Of three sites it is on the one that is lowest at a charge of −1, by 0.36 and 1.40 eV in PBEsol. Its other charges were started only there, and on another site its levels may differ.", "VASP then ran DD-RSH-CAM on five of the defect's structures and on the perfect cell, with the atoms held. Those are the states that were stable in r²SCAN or might become so, and the hybrid hasn't tested any other charge. The valence-band top is the perfect cell's highest level, moved by r²SCAN's step from its k-point to the true top, and the gap of 6.3 eV is DD-RSH-CAM's by our DFT code. DD-RSH-CAM's share of exact exchange falls from 100% at short range to 26% at long range, which is the inverse of the crystal's electronic permittivity, and is half way between at 0.3 Å.", "The study in r²SCAN has these doubts. The closed shell at a charge of +1 came out unstable beside a stable open one, from whose structure it wasn't started. So a lower form or spin of it may have been missed, and its energy and levels aren't settled. The hybrid ran only on its structures, so a level beside a charge of +1 isn't settled here either.", "As the Fermi level rises through the gap, the defect's charge seems to go from +3 to +2, then −1. (+3/+2) lies 1.61 eV above the valence-band top and 4.69 eV below the conduction-band bottom. (+2/−1) isn't settled, and came out 2.65 eV above the valence-band top and 3.65 eV below the conduction-band bottom. It takes more than one electron at once (negative U), and there the charge +1 lies 0.29 eV higher and 0 lies 0.23 eV higher.", "Counting from the valence-band top, the study from r²SCAN's energies, in HSE06's gap of 5.0 eV, has (+3/+2) at 0.60 eV; (+2/−1) at 1.54 eV. That puts (+3/+2) 4.39 eV and (+2/−1) 3.45 eV below HSE06's conduction-band bottom. Not all of that study's levels are settled.", "At a charge of −1, it has 1 Ga at 1.86 Å, 1 La at 2.27 Å and 2 Sr at 2.75 Å, where O had 1 Ga at 1.84 Å, 1 La at 2.36 Å and 2 Sr at 2.85 Å. At a charge of +2, with one unpaired electron and 90% of the atoms' spin on one N and one O, it has 1 O at 1.37 Å, 1 Ga at 1.95 Å and 1 La at 2.55 Å, where O had 1 Ga at 1.84 Å and 1 La at 2.36 Å, and lies 0.3 Å off the site, and one O atom has moved 2.1 Å towards the defect's site. At a charge of +3, it has 2 O at 1.42 to 1.52 Å, where O had 1 Ga at 1.84 Å and 1 La at 2.36 Å (of which 1 La is now 2.70 Å away and 1 Ga is now 2.04 Å away), and lies 0.8 Å off the site, and one O atom has moved 2.1 Å towards the defect's site.", "At a charge of +2, DD-RSH-CAM leaves a force of 1.1 eV/Å, net of any in the perfect cell, on an atom, so that state might gain up to some tenths of an eV by relaxing.", "Much of the conduction-band bottom lies on La, whose 4f levels r²SCAN misplaces, so the defect's levels are less sure than usual.", "No charge more positive than +3 was calculated, though it may reach one, so a level may be missing. Only the nearest neighbours are listed, so longer bonds may be left out.", "In r²SCAN another spin lay about as low at a charge of +3. The hybrid wasn't run with that spin, so such a charge may be more stable than it seems here.", "In the study in r²SCAN, the last hole at a charge of +3 is bound hardly more deeply, if at all, than one that traps itself in the perfect crystal, which gains 0.60 eV with its self-interaction avoided. So it may belong or pass to the host, and that charge may not be stable. In our tests on nine oxides of Zn, Cd or main-group metals, DD-RSH-CAM's gap was always wider than the measured one, by 0.7 eV on average. So this gap may be too wide, and levels may lie nearer one edge or both than is given."]}, "run_times": {"this_property": ["Our DFT code, r²SCAN DFPT permittivity and Born charges with their ground state (18 atoms, 32 k-points, further k-points of its own for the field's response): 13 s on 16 vCPUs (AMD EPYC).", "Our DFT code, RPA@r²SCAN dielectric matrix at one q-point with its ground state (18 atoms, 4 k-points, 1,101 empty bands, 150 eV screening cutoff): 21 s on 16 vCPUs (AMD EPYC).", "Our DFT code, DD-RSH-CAM single point (18 atoms, 3×3×3 k-mesh): 86 s on 16 vCPUs (Intel Xeon).", "Our DFT code, DD-RSH-CAM's screened stand-in single point with band energies (18 atoms, 3×3×3 k-mesh, bands at 2 k-points): 41 s on 16 vCPUs (AMD EPYC).", "Our DFT code, r²SCAN single point (18 atoms, 32 k-points): 14 s on 4 vCPUs (Intel Xeon).", "Our DFT code, HSE06 single point with band energies (18 atoms, 3×3×3 k-mesh, bands at 2 k-points): 72 s on 16 vCPUs (Intel Xeon).", "Our DFT code, r²SCAN single point with band energies (18 atoms, 75 k-points, bands at 4 k-points): 26 s on 4 vCPUs (Intel Xeon).", "Our DFT code, r²SCAN DFPT Γ-point phonons, permittivity and Born charges with their ground state (18 atoms, 32 k-points, further k-points of its own for the field's response): 35 s on 16 vCPUs (AMD EPYC).", "pydefect, finite-size charge corrections, 27 runs: 2 to 5 s each on 4 vCPUs, summing to 59 s.", "Its runs, timed or not, include those on the perfect crystal, and the semilocal search for the defect's structures."]}}